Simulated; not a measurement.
{"formula": "K2FeMo2O8·2H2O", "space_group": "P-1", "property": "magnetic ground state among collinear orders", "method": {"name": "r²SCAN+U (U = 2.5 eV on Fe and 2.7 eV on Mo)", "program": "dft", "known_error": "On oxides and halides with a U in our tests, it told rightly whether a magnet has a net moment or is an antiferromagnet in 158 of 184, missed measured ordered moments by 0.3 μB on average, and gave an order to 10 of 11 that really have none. Its competing phases and elements may have used any of our builds. Put on one zero, their energies agreed within 0.13 meV per atom in nine of ten, but about one magnetic run in fifty ended in another state."}, "notes": ["The moments are spins alone, and a site's is that within a sphere whose radius is about 0.4 of its atom's shortest bond.", "In our tests on oxides, the gap in r²SCAN with a U missed measured ones by 0.5 eV on average, and was about as often too wide as too narrow."], "caution": "Some of these results are doubtful; see the notes after them.", "structure": {"cell": {"a": 5.921, "b": 6.44, "c": 7.634, "alpha": 111.48, "beta": 97.59, "gamma": 104.63}, "sites": [["K", "2i", 0.2861, 0.6798, 0.257], ["Fe", "1a", 0, 0, 0], ["Mo", "2i", 0.3561, 0.6955, 0.7625], ["O", "2i", 0.0379, -0.0088, 0.2856], ["O", "2i", 0.1326, 0.7187, 0.9009], ["O", "2i", 0.2755, 0.4054, 0.5854], ["O", "2i", 0.3605, 0.2404, 0.082], ["O", "2i", 0.3758, 0.8923, 0.6515], ["H", "2i", 0.1222, 0.024, 0.6911], ["H", "2i", 0.1391, 0.143, 0.3935]], "relaxed_in": "r²SCAN+U (U = 2.5 eV on Fe and 2.7 eV on Mo)", "starting_structure": "a calculated one from the Open Quantum Materials Database"}, "values": {"magnetic_order": "ferromagnetic", "kind_of_order_is_decided_in_this_method": false, "net_moment_μB_per_formula_unit": 4.0, "magnetisation_T": 0.18, "site_moments_μB": {"Fe": 3.47}, "list_of_orders": [{"order": "spins opposed in all of the Fe–Fe pairs at 5.92 Å, none at 6.44 Å and all at 7.63 Å", "energy_meV_per_magnetic_atom": -0.1}, {"order": "spins opposed in all of the Fe–Fe pairs at 5.92 Å, all at 6.44 Å and all at 7.63 Å", "energy_meV_per_magnetic_atom": -0.1}, {"order": "spins opposed in all of the Fe–Fe pairs at 5.92 Å, all at 6.44 Å and none at 7.63 Å", "energy_meV_per_magnetic_atom": -0.1}, {"order": "spins opposed in all of the Fe–Fe pairs at 5.92 Å, none at 6.44 Å and none at 7.63 Å", "energy_meV_per_magnetic_atom": 0.0}, {"order": "parallel spins", "energy_meV_per_magnetic_atom": 0}]}, "ground_state": {"method": "r²SCAN+U", "program": "dft", "energy_above_hull_meV_per_atom": 0}, "notes_on_the_results": {"notes": ["By their coarse meshes of k-points, the list's energies can be several meV off.", "The lowest orders that were compared lie within 1 meV per magnetic atom of each other, so in this method the crystal would order only below about 10 K, if at all, unless other pairs of spins couple more strongly.", "The magnetic order is undecided, since the lowest states are too close to rank with confidence. One of them has opposed spins and no net moment, and the values are for another.", "No state is clearly lower than this one, of those found from nine collinear starts. The list's distances and energies, per Fe, are from rougher runs with fewer k-points, on the structure relaxed from parallel spins. With the full k-points, and relaxed only where that promised a gain, the best other state lies 0.1 meV per Fe lower. That is so slight that parallel spins are shown by convention. The list leaves out further states, from 0.0 up.", "The electrons with a U may settle in several states, and this is the lowest that a search found in this cell."]}}